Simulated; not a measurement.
{"formula": "CrCo2Ir", "space_group": "Ama2", "property": "relaxed structure and formation energy", "method": {"name": "r²SCAN", "program": "dft", "known_error": "On magnetic metals in our tests, it missed measured formation enthalpies by 0.08 eV per atom and volumes by 2% on average. Its competing phases and elements may have used any of our builds. Put on one zero, their energies agreed within 0.13 meV per atom in nine of ten, but about one magnetic run in fifty ended in another state."}, "notes": ["A learned potential took the relaxation's first steps, and DFT finished it. No distortion of lower symmetry was looked for, except any that an order of spins or orbitals brings, so the crystal may be unstable against one.", "The values with spin–orbit coupling rest on a further run, with no atom moved and the spins started along c. All the others leave it out.", "The hull is built from a list of measured and predicted phases of these elements, in the same method. Most of those were relaxed by a learned potential and then loosely by DFT, which in a few left the potential's cell as it was.", "In our tests the cohesive energies of 22 transition metals missed by 0.4 eV per atom on average, and a compound carries its elements' errors in proportion.", "The states at the Fermi level are averaged over about 0.1 eV.", "A label such as Co1 counts that element's sites, in the structure's order.", "The formation energy is relative to antiferromagnetic bcc Cr, ferromagnetic fcc Co (lower in r²SCAN than its usual form) and fcc Ir.", "Our list of phases has no other structure of this formula, so none was compared.", "r²SCAN puts the magnetic metals Cr, Fe and Co too low in energy beside many of their compounds, so one that has been made can seem unstable, most of all where that element is among its competing phases. In our tests, the formation energies of CoSb, Co₂P, Zr₂Co, HfCo₂, FeGe, FeSi and Cr₃Si lay about 0.1 to 0.2 eV per atom above measured ones, but those of Pt's alloys with Cr or Fe (CrPt₃, FePt, FePt₃ and Fe₃Pt) lay about as far below.", "r²SCAN can give a metal moments that are too large, or that the real one lacks, and can choose the wrong order."], "values": {"formation_energy_eV_per_atom": -0.022, "energy_above_hull_meV_per_atom": 103, "cohesive_energy_eV_per_atom": 5.04, "band_gap_eV": 0.0, "states_at_fermi_level_per_eV_per_atom": 0.62, "unenhanced_sommerfeld_coefficient_mJ_per_K2_per_mol_of_atoms": 1.47, "density_g_per_cm3": 12.27, "volume_Å3_per_atom": 12.25, "magnetic_order": "ferrimagnetic", "kind_of_order_is_decided_in_this_method": true, "net_moment_μB_per_formula_unit": 0.99, "formation_energy_with_spin_orbit_eV_per_atom": -0.024, "band_gap_with_spin_orbit_eV": 0.0, "states_at_fermi_level_with_spin_orbit_per_eV_per_atom": 0.62, "dimensions_of_bonding": 3, "is_polar": true, "nearest_neighbours_Å": {"Co–Co": 2.5, "Cr–Ir": 2.54}, "neighbours": {"Cr": "4 Ir (1 at 2.54, 2 at 2.58 and 1 at 2.65 Å) and 8 Co at 2.56 to 2.64 Å [anticuboctahedron]", "Co1": "4 Co (1 at 2.50, 2 at 2.54 and 1 at 2.69 Å), 4 Cr (1 at 2.56, 2 at 2.61 and 1 at 2.64 Å) and 4 Ir (2 at 2.56, 1 at 2.58 and 1 at 2.61 Å) [anticuboctahedron]", "Co2": "6 Co at 2.50 to 2.69 Å, 2 Ir at 2.55 and 2.65 Å and 4 Cr (1 at 2.58, 2 at 2.60 and 1 at 2.61 Å) [anticuboctahedron]", "Ir": "4 Cr (1 at 2.54, 2 at 2.58 and 1 at 2.65 Å), 6 Co at 2.55 to 2.65 Å and 2 Ir at 2.64 Å [anticuboctahedron]"}, "shortest_distances_of_other_pairs_Å": {"Cr–Cr": 3.66}, "lowest_mixture_of_other_formulas": [{"formula": "CrIr", "space_group": "Pmma", "share_of_atoms": 0.5, "formation_energy_eV_per_atom": -0.249, "structure_is_by_analogy": true}, {"formula": "Co", "share_of_atoms": 0.5}], "energy_above_that_mixture_meV_per_atom": 103}, "structure": {"cell": {"a": 4.2, "b": 8.987, "c": 5.193}, "sites": [["Cr", "4b", 0.25, 0.1665, 0], ["Co", "4b", 0.25, 0.1616, 0.4921], ["Co", "4b", 0.25, 0.4194, 0.7549], ["Ir", "4b", 0.25, 0.4114, 0.2457]], "relaxed_in": "r²SCAN", "before_relaxation": {"source": "a calculated one from the Open Quantum Materials Database", "space_group": "Ama2", "cell": {"a": 4.109, "b": 8.941, "c": 5.147}, "sites": [["Cr", "4b", 0.25, 0.1673, 0], ["Co", "4b", 0.25, 0.166, 0.4812], ["Co", "4b", 0.25, 0.4169, 0.7382], ["Ir", "4b", 0.25, 0.4109, 0.236]]}}, "run_times": {"relaxation_and_ground_state": ["The learned potential PET-OMat, first guess at the structure, which DFT may not use (8 atoms): 8 s on 4 vCPUs (Intel Xeon).", "r²SCAN single point (8 atoms, 96 k-points, spin-polarised): 6.2 min on 4 vCPUs (Intel Xeon).", "r²SCAN relaxation, 2 runs (spin-polarised): 14 s (8 atoms, 420 k-points, 6 steps) and 66 s (16 atoms, 180 k-points, 7 steps) on 16 vCPUs.", "r²SCAN single point, 23 runs (8 atoms, light settings): from 28 s (336 k-points) to 3.5 min (336 k-points, spin-polarised) on 4 vCPUs (Intel Xeon), summing to 29 min.", "r²SCAN single point, 18 runs (spin-polarised): from 8 s (16 atoms, 168 k-points, light settings) to 71 s (16 atoms, 500 k-points) on 16 vCPUs, summing to 5.5 min.", "r²SCAN single point with band energies (8 atoms, 864 k-points, bands at 347 k-points, spin-polarised): 44 s on 16 vCPUs (AMD EPYC).", "r²SCAN single point with density of states (8 atoms, 216 k-points, 1,728-point k-mesh for the density of states, spin-polarised): 14 s on 16 vCPUs (AMD EPYC).", "r²SCAN+SOC single point with density of states (8 atoms, 216 k-points, 1,728-point k-mesh for the density of states): 56 s on 16 vCPUs (AMD EPYC).", "Together these used 4.7 vCPU-hours."]}}